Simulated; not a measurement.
{"formula": "BaPtAl2", "space_group": "R-3m", "property": "magnetic ground state among collinear orders", "method": {"name": "r²SCAN", "program": "dft", "known_error": "On metals with no moment on V to Ni or in an f shell in our tests, it told rightly whether a magnet has a net moment or is an antiferromagnet in 4 of 7, gave moments to 7 of 18 that have no magnetic order, and made weak magnets' moments several times too large. Its competing phases and elements may have used any of our builds. Put on one zero, their energies agreed within 0.13 meV per atom in nine of ten, but about one magnetic run in fifty ended in another state."}, "notes": ["The moments are spins alone, and a site's is that within a sphere whose radius is about 0.4 of its atom's shortest bond.", "The values with spin–orbit coupling rest on a further run, with no atom moved and the spins started along c. All the others leave it out.", "The polarisation is averaged over about 0.1 eV.", "r²SCAN can give a metal moments that are too large, or that the real one lacks, and can choose the wrong order."], "caution": "Some of these results are doubtful; see the notes after them.", "structure": {"cell": {"a": 4.327, "c": 18.474}, "sites": [["Ba", "3a", 0, 0, 0], ["Pt", "3b", 0, 0, 0.5], ["Al", "6c", 0, 0, 0.1947]], "relaxed_in": "r²SCAN", "starting_structure": "a calculated one from the Alexandria database"}, "values": {"magnetic_order": "ferromagnetic", "kind_of_order_is_decided_in_this_method": true, "net_moment_μB_per_formula_unit": 0.65, "magnetisation_T": 0.076, "site_moments_μB": {"Ba": 0.14, "Pt": 0.07, "Al": 0.04}, "spin_polarisation_at_fermi_level_percent": 38, "with_spin_orbit": {"net_spin_moment_μB_per_formula_unit": 0.6}, "without_it_on_the_same_k_points": {"net_spin_moment_μB_per_formula_unit": 0.63}, "list_of_orders": [{"order": "parallel spins", "energy_meV_per_magnetic_atom": 0}, {"order": "no moments", "energy_meV_per_magnetic_atom": 34}]}, "ground_state": {"method": "r²SCAN", "program": "dft", "energy_above_hull_meV_per_atom": 53}, "notes_on_the_results": {"notes": ["By their coarse meshes of k-points, the list's energies can be several meV off.", "The crystal lies 53 meV per atom above another structure of this formula, one built by analogy with a form of BaPtIn₂, in space group Cmcm.", "This is the lowest state found from five collinear starts. The list's distances and energies, per Pt, are from rougher runs with fewer k-points, on the structure relaxed from parallel spins. With the two compared states relaxed and with the full k-points, the best other state lies 25 meV per Pt higher. Most of the moment lies outside the spheres of the atoms that count as magnetic, so these energies aren't couplings between those atoms' spins."]}}